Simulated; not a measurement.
{"formula": "CsSmP4O12", "space_group": "P2_1/c", "property": "effective masses", "method": {"name": "r²SCAN without spin–orbit coupling or phonons, as the bare bands' conductivity masses, averaged over each edge's carriers at 300 K", "program": "Our DFT code and BoltzTraP2 26.3.1"}, "notes": ["A carrier's mass is the harmonic mean over directions.", "The distance to the next band is the least at one k-point, among the states within 0.1 eV of the edge.", "A density-of-states mass gives the effective density of states at 300 K, and can lie under the conductivity mass where a band isn't parabolic.", "Real 4f levels, which are left out, can lie within the gap, and then take the place of a band edge.", "Values are capped at 50 mₑ. A heavier mass is only rough, and the interpolation's noise can make it far too light.", "Coordinates of k are in the reciprocal axes of the conventional cell.", "The remaining notes are on the crystal's structure and ground state.", "Sm is calculated as trivalent, with its 4f electrons held in the core, so their moment and levels are left out. Its PAW file is pslibrary's, regenerated with an added f projector that was set by agreement with VASP.", "Sm's empty 4f level may really lie below the conduction band, and narrow the gap.", "The gap in r²SCAN is usually too narrow, unless a real 4f level lies inside it."], "caution": "Some of these results are doubtful; see the notes after them.", "values": {"electron_mass_mₑ": 0.59, "electron_masses_by_direction_mₑ": {"at 5° from c": 0.57, "along b": 0.59, "at 5° from the normal to the bc plane": 0.62}, "electron_density_of_states_mass_mₑ": 0.57, "effective_density_of_conduction_states_at_300_K_per_cm3": 1.1e+19, "conduction_bottom_at": "Γ", "distance_to_the_next_conduction_band_eV": 0.32, "hole_mass_mₑ": 31, "hole_masses_by_direction_mₑ": {"at 3° from a": 14, "along b": "over 50", "at 3° from the normal to the ab plane": "over 50"}, "hole_density_of_states_mass_mₑ": 17, "effective_density_of_valence_states_at_300_K_per_cm3": 1.8e+21, "valence_top_at": "near k = (0.16, 0.01, 0.3)", "distance_to_the_next_valence_band_eV": 0.0}, "structure": {"cell": {"a": 10.403, "b": 8.998, "c": 12.971, "beta": 123.85}, "sites": [["Cs", "4e", 0.2232, 0.0639, 0.0407], ["Sm", "4e", 0.3168, 0.7266, 0.8187], ["P", "4e", 0.0313, 0.0283, 0.2858], ["P", "4e", 0.1993, 0.6058, 0.0263], ["P", "4e", 0.3265, 0.1743, 0.3665], ["P", "4e", 0.3867, 0.0933, 0.7419], ["O", "4e", 0.0431, 0.5423, 0.905], ["O", "4e", 0.0768, 0.5824, 0.7258], ["O", "4e", 0.1244, 0.5966, 0.2939], ["O", "4e", 0.1598, 0.1579, 0.3469], ["O", "4e", 0.1616, 0.7081, 0.0961], ["O", "4e", 0.2669, 0.0491, 0.5997], ["O", "4e", 0.2788, 0.2068, 0.7575], ["O", "4e", 0.2991, 0.6627, 0.9863], ["O", "4e", 0.3712, 0.0337, 0.3342], ["O", "4e", 0.4232, 0.5381, 0.3234], ["O", "4e", 0.4296, 0.2453, 0.4898], ["O", "4e", 0.4832, 0.6784, 0.7462]], "relaxed_in": "r²SCAN", "starting_structure": "a calculated one from the Materials Project"}, "ground_state": {"method": "r²SCAN", "program": "our DFT code", "energy_above_hull_meV_per_atom": 0, "magnetic_order_without_4f_moments": "none"}, "notes_on_the_results": {"notes": ["Holes, whose edge lies at a point near k = (0.16, 0.01, 0.3): 14.0 mₑ at 3° from a, 63 along b and 95 at 3° from the normal to the ab plane, with a harmonic mean of 30.6. Their density-of-states mass, with all bands and valleys, is 17.0 mₑ. At the edge's own wavevector, the next band lies 0.04 eV lower. Among the states within 0.1 eV of the edge, that vertical distance falls to zero."], "on_the_method": {"known_error": "We have no test on bands as narrow as its holes', whose masses depend strongly on the functional, and whose real carriers often hop as small polarons."}}, "run_times": {"this_property": ["Our DFT code, r²SCAN single point with band energies, 6 runs (72 atoms, 12 k-points): from 15 s (bands at 1 k-point) to 5.3 min (bands at 320 k-points) on 16 vCPUs (AMD EPYC), summing to 13 min.", "BoltzTraP2, band interpolation and Boltzmann transport (72 atoms, 22 bands, 229 irreducible k-points): 5 s on 4 vCPUs (AMD EPYC).", "Together these used 3.5 vCPU-hours."]}}